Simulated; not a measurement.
{"property": "formation energy and charge levels of a defect in a 2D semiconductor or insulator", "host": "monolayer WSi₂N₄ (MoSi₂N₄ type (α₁))", "formula": "WSi2N4", "defect": "S on an outer site of N", "symbol": "S_N", "series": ["Atoms on an outer site of N, in monolayer WSi₂N₄, with what is put in changing", "Monolayers with S on the site of an anion, with the host changing"], "method": "Plane-wave PAW DFT in our DFT code, on a free-standing monolayer that repeats only in its plane, with no symmetry and no vibrations. r²SCAN+rVV10 made 60 rough relaxations in a cell of 112 sites at one k-point, from different sites, remade bonds, random moves and net spins, and from the lowest neutral shapes among 120 relaxations in a learned potential. The search had no starts from the learned potential PET-MAD. In 3,051 other cases its starts gave a neutral form over 0.1 eV (4% of a typical gap) below the other first starts' in 1.0%, and such a form of another defect in 2.4%. That test covered only neutral states. r²SCAN+rVV10 relaxed the lowest few at each charge in the main cell of 252 sites at Γ, and HSE06, which has no dispersion here, relaxed the lowest few of those, and each charge's shape at the next. r²SCAN+rVV10 also tried HSE06's lowest. rev-vdW-DF2 relaxed only r²SCAN+rVV10's lowest, or failing that HSE06's. Each of these three functionals has its own lattice, which is held. Forces were brought under 0.025 eV/Å. The charges from −2 to +2 were tried. The screened hybrid is a single point on HSE06's structure. It is r²SCAN with a share of exact exchange that follows the sheet's calculated screening, from 11% at short range to 100% at long range. Spin–orbit coupling is only in the values that name it, which are single points with any moment along the normal. Each listed charge's lowest state in the main cell was tested by our DFT code's search for lower electronic states. A charged cell is corrected to a lone defect by our own form of the dielectric-slab correction (after Komsa and others, Phys. Rev. X 4, 031044), with r²SCAN+rVV10's static polarisabilities and the far atoms' potentials.", "lab_check_and_known_error": "This kind missed its lab check for levels, sites and ionisation energies, and passed it for the type of doping. The levels were measured by tunnelling in Mo and W dichalcogenides on substrates, while these sheets are free, and are themselves uncertain by 0.1 to 0.35 eV. With spin–orbit shifts added, HSE06's one-electron levels missed 21 measured depths by 0.30 eV on average (14% of the gap, against a mark of 10%), mostly by being shallower, and ordered 87% of clearly different pairs rightly. Its charge transition levels missed 12 by 0.29 eV (15%), the screened hybrid's by 0.27 (14%), and both ordered only 55% rightly. HSE06 had the measured type of doping in 24 of 26 cases, and the site, shape or spin in 10 of 14, some of them measured on thicker crystals, and two hosts' ionisation energies missed by 3% on average. Before doubtful measurements were set aside those were 25 of 29, 10 of 15 and, for three hosts, 6%. No formation energy was checked against a measurement. In r²SCAN+rVV10, and mostly in Mo and W dichalcogenides, a cell about twice as large moved formation energies and levels by 0.02 eV on average (under 1% of the mean energy or gap), though a shallow carrier's can move by 0.2. In that functional VASP repeated 49 formation energies to 0.02 eV on average (0.7% of their mean size), and 99 levels to under 0.01 eV (0.3% of the gap). In 59 cases from across this kind, a search with three times the starts found an HSE06 state that was over 0.1 eV lower (4% of a typical gap) at 10 of 195 charges, by up to 0.85 eV, though at none in a Mo or W dichalcogenide.", "definitions": "A defect counts as named while its guests stay near their sites and no other atom leaves its own by most of a bond. Other defects of the same atoms, such as swaps, weren't searched in full. Charge transition levels are thermodynamic, between the lowest shapes and spins found at each charge, and include the weakly screened energy of charging a sheet in vacuum. Of the band gaps, only the screened hybrid's and G₀W₀'s have that energy too, so a level just beyond another method's edge (a negative depth) can be inside a free sheet's gap. The screened hybrid's depths can be a few tenths of an eV too large, as its gap is mostly wider than G₀W₀'s and lacks spin–orbit coupling. A substrate or a dielectric would narrow the gap, and make donors and acceptors shallower. A carrier spreads over the cell if its mean weight on the outer half of the atoms is over 60% of that on all. A charge that is only such a carrier isn't counted, and a method that doesn't hold a charge has no value for its levels. A defect that is positive at mid-gap acts as a donor, and one that is negative as an acceptor, while a neutral one may still be a deep trap. There two charges are given where a level lies within 0.1 eV, and a neutral defect's spread carrier counts as given up. The screening length is 2π times the in-plane polarisability. One-electron levels are Kohn–Sham eigenvalues above that method's valence band, aligned by the far atoms with no charge correction. They're among the ten bands on either side of the last filled one, less those that spread over the cell. Without spin or spin–orbit coupling each holds two electrons. HSE06's solid reservoirs have r²SCAN+rVV10's cells, which are scaled to its own minimum unless they hold layers, chains or molecules. In a limit that is rich in one of the host's elements, the monolayer sets the other's, and no further compound is considered. A method in which the monolayer is unstable against its elements has no such limits. Heights count from the bent sheet, and nearest atoms are in Å from the defect's middle, with z along the normal. Moments are Hirshfeld's. A small v is a vacancy.", "notes": ["At the charge +2, r²SCAN+rVV10 didn't hold a further hole at the defect.", "In HSE06 the level to the charge -2 lies well inside the conduction band, and isn't listed."], "host_values": {"lattice_constants_Å": {"HSE06": [2.889], "r²SCAN+rVV10": [2.892], "rev-vdW-DF2": [2.907]}, "bonds_in_HSE06_Å": {"Si–N": [1.73, 1.74], "W–N": [2.08]}, "band_gap_eV": {"HSE06": 2.64, "screened hybrid": 3.26, "r²SCAN+rVV10": 2.24, "rev-vdW-DF2": 2.08, "r²SCAN+rVV10 with spin–orbit coupling": 2.23, "G₀W₀ from r²SCAN, on HSE06's structure": 3.07}, "valence_band_from_the_vacuum_eV": {"HSE06": -5.48, "screened hybrid": -5.79, "r²SCAN+rVV10": -5.22, "rev-vdW-DF2": -5.35, "r²SCAN+rVV10 with spin–orbit coupling": -5.22}, "static_screening_length_in_r²SCAN+rVV10_Å": 46.8, "formation_energy_eV_per_formula_unit": {"HSE06": -7.08, "r²SCAN+rVV10": -7.95, "rev-vdW-DF2": -7.24}}, "formation_energy_when_neutral_eV": {"from α-S and N₂ gas": {"HSE06": 3.82, "r²SCAN+rVV10": 3.91, "rev-vdW-DF2": 3.71}}, "charge_with_the_Fermi_level_at_mid_gap": {"HSE06": "+1", "screened hybrid": "+1", "r²SCAN+rVV10": "+1", "rev-vdW-DF2": "+1"}, "charges_stable_within_the_gap": {"HSE06": [1, -1], "screened hybrid": [1, 0, -1]}, "charge_transition_levels": [{"transition": "(+1/0)", "from_the_vacuum_eV": {"HSE06": -3.48, "screened hybrid": -3.51, "r²SCAN+rVV10": -3.59, "rev-vdW-DF2": -3.8, "r²SCAN+rVV10 with spin–orbit coupling": -3.59}, "above_the_valence_band_eV": {"HSE06": 2.0, "screened hybrid": 2.29, "r²SCAN+rVV10": 1.63, "rev-vdW-DF2": 1.54, "r²SCAN+rVV10 with spin–orbit coupling": 1.63}, "below_the_conduction_band_eV": {"HSE06": 0.63, "screened hybrid": 0.97, "r²SCAN+rVV10": 0.61, "rev-vdW-DF2": 0.54, "r²SCAN+rVV10 with spin–orbit coupling": 0.6}, "notes_on_the_results": {"caution": ["In HSE06 the charge 0 is never the lowest (negative U)."]}}, {"transition": "(0/-1)", "from_the_vacuum_eV": {"HSE06": -3.61, "screened hybrid": -3.5, "r²SCAN+rVV10": -3.56, "rev-vdW-DF2": -3.99, "r²SCAN+rVV10 with spin–orbit coupling": -3.56}, "above_the_valence_band_eV": {"HSE06": 1.87, "screened hybrid": 2.3, "r²SCAN+rVV10": 1.66, "rev-vdW-DF2": 1.36, "r²SCAN+rVV10 with spin–orbit coupling": 1.66}, "below_the_conduction_band_eV": {"HSE06": 0.77, "screened hybrid": 0.96, "r²SCAN+rVV10": 0.58, "rev-vdW-DF2": 0.72, "r²SCAN+rVV10 with spin–orbit coupling": 0.57}, "notes_on_the_results": {"caution": ["In HSE06 the charge 0 is never the lowest (negative U)."]}}, {"transition": "(+1/-1)", "from_the_vacuum_eV": {"HSE06": -3.54, "screened hybrid": -3.5, "r²SCAN+rVV10": -3.57, "rev-vdW-DF2": -3.9, "r²SCAN+rVV10 with spin–orbit coupling": -3.57}, "above_the_valence_band_eV": {"HSE06": 1.94, "screened hybrid": 2.29, "r²SCAN+rVV10": 1.65, "rev-vdW-DF2": 1.45, "r²SCAN+rVV10 with spin–orbit coupling": 1.64}, "below_the_conduction_band_eV": {"HSE06": 0.7, "screened hybrid": 0.97, "r²SCAN+rVV10": 0.6, "rev-vdW-DF2": 0.63, "r²SCAN+rVV10 with spin–orbit coupling": 0.58}}], "agreement_of_the_methods": "HSE06, r²SCAN+rVV10 and rev-vdW-DF2 agree on the sign of the formation energy from the elements, and span 0.20 eV, or 5% of the largest. HSE06, screened hybrid, r²SCAN+rVV10 and rev-vdW-DF2 agree on its charge at mid-gap. From the vacuum, the 4 functionals' (+1/0) levels span 0.32 eV, or 12% of HSE06's gap. From the vacuum, the 4 functionals' (0/-1) levels span 0.49 eV, or 19% of HSE06's gap. From the vacuum, the 4 functionals' (+1/-1) levels span 0.40 eV, or 15% of HSE06's gap.", "states": [{"charge": 1, "method": "HSE06", "net_spin_μB": 0, "structure": "One S lies 0.64 Å outwards from a site of N, with 3 Si at 2.18 Å.", "Bader_charges_e": ["S -1.44"], "one_electron_levels_in_the_gap_eV": {"HSE06": [], "r²SCAN+rVV10 with spin–orbit coupling": []}, "charge_correction_eV": 1.15, "nearest_atoms": ["S 0.00 0.00 4.12", "Si -1.60 0.92 2.97", "Si 0.00 -1.85 2.97", "Si 1.60 0.92 2.97", "N 0.00 -1.64 1.28", "N -1.42 0.82 1.28", "N 1.42 0.82 1.28", "N 2.95 0.00 3.48", "N -1.48 -2.55 3.48", "N -1.47 2.55 3.48", "N 1.48 -2.55 3.48", "N 1.47 2.55 3.48", "N -2.95 0.00 3.48"]}, {"charge": 0, "method": "HSE06", "net_spin_μB": 1, "structure": "One S lies 0.93 Å outwards and 0.16 Å sideways from a site of N, with 3 Si at 2.16 and 2.27 (×2) Å.", "largest_moments_μB": ["S 0.24", "Si 0.18", "Si 0.18"], "Bader_charges_e": ["S -1.40"], "one_electron_levels_in_the_gap_eV": {"HSE06": ["0.96: up, filled, 42% on Si, 26% on N, 23% on S, 9% on W"], "r²SCAN+rVV10 with spin–orbit coupling": ["0.94: filled"]}, "nearest_atoms": ["S 0.07 0.04 4.42", "Si -1.57 0.70 2.99", "Si -0.18 -1.71 2.99", "Si 1.51 0.87 3.03", "N 1.33 0.77 1.32", "N -1.51 0.78 1.25", "N -0.08 -1.70 1.25", "N -1.52 2.43 3.45", "N 1.35 -2.53 3.45", "N -3.04 -0.05 3.52", "N -1.56 -2.61 3.52", "N 2.90 -0.04 3.48", "N 1.42 2.53 3.48"], "next_states_found": [{"higher_by_eV": {"HSE06": 0.16}, "net_spin_μB": 1, "structure": "One S lies 0.59 Å outwards and 0.06 Å sideways from a site of N, with 3 Si at 2.15 (×2) and 2.31 Å. Of the host's atoms, these have drawn together: Si–Si from 2.89 to 2.52 Å (×2)."}, {"higher_by_eV": {"HSE06": 0.2}, "net_spin_μB": 1, "structure": "One S lies 0.63 Å outwards from a site of N, with 3 Si at 2.18 Å."}]}, {"charge": -1, "method": "HSE06", "net_spin_μB": 0, "structure": "One S lies 1.26 Å outwards and 0.34 Å sideways from a site of N, with 3 Si at 2.14, 2.46 and 2.48 Å. Of the host's atoms, these have drawn together: Si–Si from 2.89 to 2.44 Å.", "Bader_charges_e": ["S -1.26"], "one_electron_levels_in_the_gap_eV": {"HSE06": ["0.46: filled, 35% on Si, 29% on S, 23% on N, 12% on W"], "r²SCAN+rVV10 with spin–orbit coupling": ["0.53 (×2): filled"]}, "charge_correction_eV": 1.17, "nearest_atoms": ["S 0.15 0.09 4.75", "Si -1.53 0.52 3.00", "Si -0.31 -1.60 2.99", "Si 1.39 0.80 3.16", "N 1.24 0.71 1.38", "N -1.62 0.73 1.23", "N -0.17 -1.78 1.23", "N 1.24 -2.53 3.43", "N -1.57 2.33 3.44", "N -3.10 -0.11 3.52", "N -1.64 -2.64 3.52", "N 1.35 2.50 3.49", "N 2.84 -0.08 3.49"], "next_states_found": [{"higher_by_eV": {"HSE06": 0.15}, "net_spin_μB": 0, "structure": "One S lies 1.40 Å outwards and 0.45 Å sideways from a site of N, with 2 Si at 2.24 Å. From it, that site's other neighbours are 1 Si at 2.81 Å."}]}], "lowest_neutral_shapes_of_the_search": [{"method": "r²SCAN+rVV10, roughly, in the small cell", "above_the_lowest_eV": 0.0, "net_spin_μB": 1, "structure": "One S lies 0.94 Å outwards and 0.16 Å sideways from a site of N, with 3 Si at 2.17 and 2.27 (×2) Å."}, {"method": "r²SCAN+rVV10, roughly, in the small cell", "above_the_lowest_eV": 0.18, "net_spin_μB": 1, "structure": "One S lies 0.59 Å outwards and 0.05 Å sideways from a site of N, with 3 Si at 2.15 (×2) and 2.30 Å. Of the host's atoms, these have drawn together: Si–Si from 2.89 to 2.51 Å and Si–Si from 2.89 to 2.52 Å."}, {"method": "r²SCAN+rVV10, roughly, in the small cell", "above_the_lowest_eV": 0.54, "net_spin_μB": 1, "structure": "One S lies 0.64 Å outwards from a site of N, with 3 Si at 2.18 Å."}], "run_times": ["r²SCAN+rVV10 single point in our DFT code (112 atoms): 21 s on 4 vCPUs (AMD EPYC).", "r²SCAN+rVV10 rough relaxations of the search, up to eight in turn, in our DFT code, 15 runs (112 atoms): 35 to 5,984 s each on 4 vCPUs (AMD EPYC 9755).", "relaxations with a learned potential, and not DFT (112 atoms): 5 s on one shared H100.", "r²SCAN+rVV10 single point in our DFT code, 6 runs (252 atoms): 49 to 311 s each on 16 vCPUs (AMD EPYC, AMD EPYC 9755).", "r²SCAN+rVV10 relaxation in our DFT code, 8 runs (252 atoms): 130 to 564 s each on 16 vCPUs (AMD EPYC 9755).", "HSE06 single point in our DFT code (252 atoms): 15 s on one H200.", "HSE06 relaxation in our DFT code, 11 runs (252 atoms): 14 to 129 s each on one H100.", "HSE06 search for a lower electronic state in our DFT code, 4 runs (252 atoms): 50 to 75 s each on one H100.", "r²SCAN+rVV10 search for a lower electronic state in our DFT code, 4 runs (252 atoms): 549 to 1,114 s each on 16 vCPUs (AMD EPYC 9755).", "screened hybrid single point in our DFT code (252 atoms): 31 s on one H200.", "screened hybrid single point with a search for a lower electronic state in our DFT code, 4 runs (252 atoms): 69 to 147 s each on one H100.", "rev-vdW-DF2 single point in our DFT code (252 atoms): 57 s on 16 vCPUs (AMD EPYC).", "rev-vdW-DF2 relaxation with a search for a lower electronic state in our DFT code, 4 runs (252 atoms): 201 to 552 s each on 16 vCPUs (AMD EPYC 9755).", "r²SCAN+rVV10 spin–orbit single point in our DFT code (252 atoms): 18 s on one H200.", "r²SCAN+rVV10 spin–orbit single point with a search for a lower electronic state in our DFT code, 4 runs (252 atoms): 26 to 45 s each on one H100."]}